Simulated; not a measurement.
{"formula": "Sc6Ru5Ag", "space_group": "Immm", "property": "Bader charges", "method": {"name": "r²SCAN, with Bader's analysis of the density", "program": "our DFT code", "known_error": "In our tests on over 100 crystals, our DFT code's and VASP's mean charges of an element differed by 0.01 e in the median, and by about 0.3 e at most, in perchlorates, where our DFT code's match a calculation with all the electrons."}, "notes": ["A Bader charge is not an oxidation state: in a salt it's usually smaller, and in an alloy it also counts how the atoms share the space.", "Our own script averages the atoms' charges, and gives any maximum of the density on a bond between two like atoms of a non-metal or metalloid to those atoms.", "Electrons between the atoms, as in an electride, count as an atom's unless the density has a maximum there."], "values": {"mean_charges_e": {"Sc": 1.49, "Ru": -1.57, "Ag": -1.11}, "mean_basin_volumes_Å3": {"Sc": 10.2, "Ru": 23.4, "Ag": 22.4}}, "structure": {"cell": {"a": 4.56, "b": 6.484, "c": 13.59}, "sites": [["Sc", "4g", 0, 0.2352, 0], ["Sc", "8l", 0, 0.2577, 0.3282], ["Ru", "2b", 0, 0.5, 0.5], ["Ru", "4i", 0, 0, 0.1669], ["Ru", "4j", 0.5, 0, 0.3363], ["Ag", "2c", 0.5, 0.5, 0]], "relaxed_in": "r²SCAN", "starting_structure": "a calculated one from the Alexandria database"}, "ground_state": {"method": "r²SCAN", "program": "our DFT code", "energy_above_hull_meV_per_atom": 0, "magnetic_order": "none"}, "run_times": {"this_property": ["Our DFT code, r²SCAN single point with Bader charges (12 atoms, 480 k-points): 15 s on 16 vCPUs (AMD EPYC)."]}}